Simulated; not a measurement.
{"formula": "SrYAgS3", "space_group": "P2_1/m", "property": "elastic stiffness", "method": {"name": "r²SCAN, from the stresses under strains of about 1% with the atoms relaxed, at 0 K", "program": "dft", "known_error": "In our tests of r²SCAN on semiconductors and insulators without moments, the bulk modulus was typically 6% from the measured one (167 crystals), and the shear modulus 4%, mostly too high (57)."}, "notes": ["The constants are the independent ones, in Voigt's notation, with x along a and y in the plane of a and b.", "The first three moduli are a polycrystal's, as Hill's means of Reuss's and Voigt's bounds, and they give the sound speeds and the Debye temperature. The hydrostatic bulk modulus is a single crystal's, in the limit of zero pressure. The minimum conductivity is Cahill's estimate of what vibrations alone would carry in the same solid fully disordered, at high temperature, and isn't the crystal's.", "An elastically stable crystal can still have unstable vibrations.", "The remaining notes are on the crystal's structure and ground state.", "r²SCAN puts Cu's and Ag's filled d levels too high, so such a compound's gap is typically 0.6 to 1.1 eV too narrow, and can close."], "caution": "The crystal's structure or ground state is in some doubt; see the notes after the results.", "values": {"bulk_modulus_GPa": 55.1, "shear_modulus_GPa": 29.9, "young_modulus_GPa": 76.1, "poisson_ratio": 0.27, "elastically_stable": true, "elastic_constants_GPa": {"C11": 72.3, "C12": 31.3, "C13": 39.9, "C22": 121, "C23": 34.7, "C33": 102, "C44": 27.7, "C55": 26.3, "C66": 38.8, "C15": -6.7, "C25": 2.6, "C35": 0.9, "C46": 2.9}, "density_g_per_cm3": 4.43, "hydrostatic_bulk_modulus_GPa": 53.9, "bulk_modulus_bounds_GPa": [53.9, 56.3], "shear_modulus_bounds_GPa": [28.7, 31.2], "universal_anisotropy_index": 0.47, "bulk_over_shear_modulus": 1.84, "young_moduli_along_x_y_z_GPa": [51.7, 102, 76.6], "linear_compressibilities_along_x_y_z_per_TPa": [9.57, 4.47, 4.52], "longitudinal_sound_speed_km_per_s": 4.63, "transverse_sound_speed_km_per_s": 2.6, "mean_sound_speed_km_per_s": 2.89, "debye_temperature_K": 300, "minimum_lattice_thermal_conductivity_W_per_m_K": 0.66}, "structure": {"cell": {"a": 8.208, "b": 4.027, "c": 8.9, "beta": 104.22}, "sites": [["Ag", "2e", 0.0955, 0.25, 0.0861], ["Sr", "2e", 0.1981, 0.25, 0.7373], ["Y", "2e", 0.6732, 0.25, 0.6651], ["S", "2e", 0.1042, 0.25, 0.3708], ["S", "2e", 0.5606, 0.25, 0.346], ["S", "2e", 0.7456, 0.25, 0.986]], "relaxed_in": "r²SCAN", "starting_structure": "a calculated one from the Alexandria database"}, "ground_state": {"method": "r²SCAN", "program": "dft", "energy_above_hull_meV_per_atom": 22, "magnetic_order": "none"}, "notes_on_the_results": {"notes": ["The remaining notes are on the crystal's structure and ground state.", "Another structure of this formula, one from OQMD in space group C2/m, lies 19 meV per atom below the crystal."]}, "run_times": {"this_property": ["r²SCAN relaxation in a fixed cell for the elastic constants, 9 runs (12 atoms, 72 k-points): from 11 s (3 steps) to 18 s (4 steps) on 16 vCPUs (AMD EPYC), summing to 2.2 min."]}}